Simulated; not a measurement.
{"material": "Si₀.₂₁₈₇₅Ge₀.₇₈₁₂₅/Si₀.₄₀₆₂₅Ge₀.₅₉₃₇₅ on Si₀.₄₆₈₇₅Ge₀.₅₃₁₂₅(001)", "family": "junctions of silicon, germanium and tin", "design": {"substrate": "Si0.46875Ge0.53125", "face": "001", "first": "Si0.21875Ge0.78125", "second": "Si0.40625Ge0.59375"}, "junction": "Si₀.₂₁₈₇₅Ge₀.₇₈₁₂₅/Si₀.₄₀₆₂₅Ge₀.₅₉₃₇₅ on Si₀.₄₆₈₇₅Ge₀.₅₃₁₂₅(001)", "substrate": "Si0.46875Ge0.53125", "face": "001", "method": "VASP. Each layer is strained to the substrate's lattice and relaxed in r²SCAN+rVV10. Its band edges are HSE06's, plus the shift that spin–orbit coupling gives the valence edge in r²SCAN. A superlattice of the two, relaxed in r²SCAN, lines them up. An alloy's conduction edge is the centre of its lowest unfolded valley. Its valence edge comes from the centre of its cell's three top levels, split again by the standard three-band formula, with its parents' calculated splitting under this strain and the cell's own strength of spin–orbit coupling.", "check_against_measurements": {"summary": "Against 19 measured junctions on (001), the barrier for holes missed by 0.10 eV on average, which passed narrowly. Most were measured by only one laboratory each, 17 have pure silicon as one side, and only three differ in tin, by up to 10%. The four barriers for electrons all join silicon to alloys with at most 35% germanium, so those in germanium-rich or tin alloys are unchecked, as are junctions of germanium with its tin alloys, the (110) face and the gaps.", "properties": {"barrier for holes": {"bar": "met", "least_change_taken_as_resolved": "0.2 eV"}, "barrier for electrons": {"bar": "missed, with only four measured junctions against the six needed, though those were 0.05 eV off on average", "least_change_taken_as_resolved": "0.2 eV"}}}, "limits": "The atoms are at rest and the interfaces abrupt. Each layer is taken as coherent and uniform, whether or not it could be grown so. This method's gaps are mostly too small, by up to about 0.3 eV in cubic III–V compounds, 0.5 in cubic II–VI ones and 0.9 in ZnO, so it can close a narrow gap that is really open. Against the centre of the top levels in cells of 256 atoms, in r²SCAN without spin–orbit coupling, an alloy's valence edge was mostly within 0.04 eV, but up to 0.12 too low in alloys of very unlike anions, whose highest, partly localised level lay up to 0.18 above it. The small cell also mixes the valleys, so the conduction edge can lie 0.3 eV above the cell's lowest level, and is then uncertain by about 0.1.", "definition": "A barrier is the step in energy that a carrier meets in passing from the first layer into the second, as the mean of the superlattice's two interfaces. For electrons it is the second layer's conduction edge less the first's, and for holes the first layer's valence edge less the second's.", "barriers_eV": {"HSE06": {"electrons": -0.086, "holes": 0.182}, "HSE06 with spin–orbit coupling": {"electrons": -0.086, "holes": 0.196}}, "alignment_as_calculated": "of type II, with electrons in the second layer and holes in the first, whose edges lie 0.76 eV apart, though its smaller barrier is near enough to zero for the method's error to change the type", "first_layer": {"material": "Si0.21875Ge0.78125", "cell": "one special quasirandom structure of 32 atoms", "unstrained_a_by_Vegards_law_A": 5.602, "mean_strain_in_plane_percent": -0.96, "strain_along_growth_axis_percent": 0.53, "mean_tensile_stress_in_plane_GPa": -1.4, "mean_bond_lengths_A": {"Ge–Ge": 2.432, "Si–Ge": 2.391, "Si–Si": 2.36}, "band_gap_eV": {"HSE06": 0.927, "HSE06 with spin–orbit coupling": 0.847}, "HSE06_valleys_above_conduction_edge_eV": {"Δ": [0.0, 0.0, 0.12], "L": [0.15, 0.14, 0.15, 0.13], "X": [0.13, 0.13, 0.21], "Γ": [0.75]}, "splitting_of_top_two_valence_bands_from_its_parents_under_this_strain_eV": 0.075, "small_cells_own_highest_level_above_the_valence_edge_eV": -0.002, "structure_before_relaxing": {"cell_A": [[7.846, 0.0, 0.0], [0.0, 7.846, 0.0], [0.0, 0.0, 11.306]], "symbols": ["Ge", "Si", "Ge", "Si", "Ge", "Si", "Ge", "Si", "Ge", "Ge", "Si", "Ge", "Ge", "Ge", "Ge", "Ge", "Si", "Si", "Ge", "Ge", "Ge", "Ge", "Ge", "Ge", "Ge", "Ge", "Ge", "Ge", "Ge", "Ge", "Ge", "Ge"], "positions_A": [[0.0, 0.0, 0.707], [1.962, 0.0, 2.12], [1.962, 1.962, 3.533], [0.0, 1.962, 4.947], [0.0, 0.0, 6.36], [1.962, 0.0, 7.773], [1.962, 1.962, 9.187], [0.0, 1.962, 10.6], [0.0, 3.923, 0.707], [1.962, 3.923, 2.12], [1.962, 5.885, 3.533], [0.0, 5.885, 4.947], [0.0, 3.923, 6.36], [1.962, 3.923, 7.773], [1.962, 5.885, 9.187], [0.0, 5.885, 10.6], [3.923, 0.0, 0.707], [5.885, 0.0, 2.12], [5.885, 1.962, 3.533], [3.923, 1.962, 4.947], [3.923, 0.0, 6.36], [5.885, 0.0, 7.773], [5.885, 1.962, 9.187], [3.923, 1.962, 10.6], [3.923, 3.923, 0.707], [5.885, 3.923, 2.12], [5.885, 5.885, 3.533], [3.923, 5.885, 4.947], [3.923, 3.923, 6.36], [5.885, 3.923, 7.773], [5.885, 5.885, 9.187], [3.923, 5.885, 10.6]]}, "structure_after_relaxing": {"cell_A": [[7.846, 0.0, 0.0], [0.0, 7.846, 0.0], [0.0, 0.0, 11.263]], "symbols": ["Ge", "Si", "Ge", "Si", "Ge", "Si", "Ge", "Si", "Ge", "Ge", "Si", "Ge", "Ge", "Ge", "Ge", "Ge", "Si", "Si", "Ge", "Ge", "Ge", "Ge", "Ge", "Ge", "Ge", "Ge", "Ge", "Ge", "Ge", "Ge", "Ge", "Ge"], "positions_A": [[0.004, 0.023, 0.733], [1.979, -0.017, 2.112], [1.938, 1.93, 3.514], [0.005, 1.945, 4.915], [0.031, 0.023, 6.329], [1.953, 0.008, 7.744], [1.939, 1.926, 9.164], [0.01, 1.947, 10.572], [0.01, 3.899, 0.681], [1.953, 3.943, 2.136], [1.96, 5.917, 3.487], [0.03, 5.902, 4.892], [0.004, 3.9, 6.292], [1.956, 3.914, 7.748], [1.961, 5.919, 9.134], [0.005, 5.898, 10.566], [3.919, 0.001, 0.759], [5.867, 0.007, 2.09], [5.908, 1.924, 3.52], [3.919, 1.95, 4.921], [3.893, 0.001, 6.359], [5.893, 0.006, 7.738], [5.908, 1.954, 9.189], [3.914, 1.923, 10.595], [3.914, 3.922, 0.71], [5.893, 3.913, 2.111], [5.885, 5.919, 3.49], [3.893, 5.898, 4.898], [3.919, 3.924, 6.323], [5.889, 3.918, 7.743], [5.884, 5.893, 9.158], [3.918, 5.923, 10.589]]}}, "second_layer": {"material": "Si0.40625Ge0.59375", "cell": "one special quasirandom structure of 32 atoms", "unstrained_a_by_Vegards_law_A": 5.561, "mean_strain_in_plane_percent": -0.23, "strain_along_growth_axis_percent": -0.06, "mean_tensile_stress_in_plane_GPa": -0.2, "mean_bond_lengths_A": {"Ge–Ge": 2.437, "Si–Ge": 2.394, "Si–Si": 2.363}, "band_gap_eV": {"HSE06": 1.023, "HSE06 with spin–orbit coupling": 0.956}, "HSE06_valleys_above_conduction_edge_eV": {"Δ": [0.02, 0.01, 0.0], "X": [0.14, 0.11, 0.09], "L": [0.31, 0.32, 0.33, 0.32], "Γ": [1.21]}, "splitting_of_top_two_valence_bands_from_its_parents_under_this_strain_eV": 0.022, "small_cells_own_highest_level_above_the_valence_edge_eV": 0.004, "structure_before_relaxing": {"cell_A": [[7.846, 0.0, 0.0], [0.0, 7.846, 0.0], [0.0, 0.0, 11.146]], "symbols": ["Si", "Si", "Ge", "Ge", "Ge", "Si", "Si", "Ge", "Ge", "Ge", "Ge", "Ge", "Ge", "Si", "Ge", "Ge", "Si", "Ge", "Si", "Ge", "Ge", "Si", "Ge", "Si", "Si", "Ge", "Ge", "Si", "Ge", "Ge", "Si", "Si"], "positions_A": [[0.0, 0.0, 0.697], [1.962, 0.0, 2.09], [1.962, 1.962, 3.483], [0.0, 1.962, 4.877], [0.0, 0.0, 6.27], [1.962, 0.0, 7.663], [1.962, 1.962, 9.057], [0.0, 1.962, 10.45], [0.0, 3.923, 0.697], [1.962, 3.923, 2.09], [1.962, 5.885, 3.483], [0.0, 5.885, 4.877], [0.0, 3.923, 6.27], [1.962, 3.923, 7.663], [1.962, 5.885, 9.057], [0.0, 5.885, 10.45], [3.923, 0.0, 0.697], [5.885, 0.0, 2.09], [5.885, 1.962, 3.483], [3.923, 1.962, 4.877], [3.923, 0.0, 6.27], [5.885, 0.0, 7.663], [5.885, 1.962, 9.057], [3.923, 1.962, 10.45], [3.923, 3.923, 0.697], [5.885, 3.923, 2.09], [5.885, 5.885, 3.483], [3.923, 5.885, 4.877], [3.923, 3.923, 6.27], [5.885, 3.923, 7.663], [5.885, 5.885, 9.057], [3.923, 5.885, 10.45]]}, "structure_after_relaxing": {"cell_A": [[7.846, 0.0, 0.0], [0.0, 7.846, 0.0], [0.0, 0.0, 11.116]], "symbols": ["Si", "Si", "Ge", "Ge", "Ge", "Si", "Si", "Ge", "Ge", "Ge", "Ge", "Ge", "Ge", "Si", "Ge", "Ge", "Si", "Ge", "Si", "Ge", "Ge", "Si", "Ge", "Si", "Si", "Ge", "Ge", "Si", "Ge", "Ge", "Si", "Si"], "positions_A": [[0.025, -0.0, 0.708], [1.973, -0.007, 2.03], [1.969, 1.928, 3.434], [-0.023, 1.953, 4.848], [-0.004, 0.004, 6.316], [1.978, 0.024, 7.669], [1.997, 1.957, 9.022], [0.035, 1.928, 10.408], [-0.005, 3.924, 0.683], [1.998, 3.932, 2.051], [1.996, 5.921, 3.457], [0.013, 5.893, 4.872], [0.027, 3.918, 6.286], [1.974, 3.898, 7.673], [1.991, 5.888, 9.026], [-0.023, 5.919, 10.415], [3.899, 0.004, 0.663], [5.874, 0.026, 2.051], [5.876, 1.956, 3.462], [3.945, 1.948, 4.852], [3.926, -0.024, 6.28], [5.868, -0.028, 7.675], [5.85, 1.928, 9.049], [3.892, 1.955, 10.431], [3.926, 3.92, 0.637], [5.845, 3.896, 2.074], [5.853, 5.889, 3.485], [3.912, 5.896, 4.874], [3.896, 3.944, 6.25], [5.873, 3.953, 7.68], [5.854, 5.918, 9.055], [3.942, 5.893, 10.435]]}}, "superlattice_before_relaxing": {"cell_A": [[7.846, 0.0, 0.0], [0.0, 7.846, 0.0], [0.0, 0.0, 33.568]], "symbols": ["Ge", "Si", "Ge", "Si", "Ge", "Si", "Ge", "Si", "Ge", "Ge", "Si", "Ge", "Ge", "Ge", "Ge", "Ge", "Si", "Si", "Ge", "Ge", "Ge", "Ge", "Ge", "Ge", "Ge", "Ge", "Ge", "Ge", "Ge", "Ge", "Ge", "Ge", "Ge", "Si", "Ge", "Si", "Ge", "Ge", "Si", "Ge", "Si", "Si", "Ge", "Ge", "Ge", "Ge", "Ge", "Ge", "Si", "Si", "Ge", "Ge", "Ge", "Si", "Si", "Ge", "Ge", "Ge", "Ge", "Ge", "Ge", "Si", "Ge", "Ge", "Si", "Ge", "Si", "Ge", "Ge", "Si", "Ge", "Si", "Si", "Ge", "Ge", "Si", "Ge", "Ge", "Si", "Si", "Si", "Si", "Ge", "Ge", "Ge", "Ge", "Ge", "Ge", "Si", "Ge", "Si", "Ge", "Si", "Ge", "Ge", "Si"], "positions_A": [[0.004, 0.023, 0.733], [1.979, 7.829, 2.112], [1.938, 1.93, 3.514], [0.005, 1.945, 4.915], [0.031, 0.023, 6.329], [1.953, 0.008, 7.744], [1.939, 1.926, 9.164], [0.01, 1.947, 10.572], [0.01, 3.899, 0.681], [1.953, 3.943, 2.136], [1.96, 5.917, 3.487], [0.03, 5.902, 4.892], [0.004, 3.9, 6.292], [1.956, 3.914, 7.748], [1.961, 5.919, 9.134], [0.005, 5.898, 10.566], [3.919, 0.001, 0.759], [5.867, 0.007, 2.09], [5.908, 1.924, 3.52], [3.919, 1.95, 4.921], [3.893, 0.001, 6.359], [5.893, 0.006, 7.738], [5.908, 1.954, 9.189], [3.914, 1.923, 10.595], [3.914, 3.922, 0.71], [5.893, 3.913, 2.111], [5.885, 5.919, 3.49], [3.893, 5.898, 4.898], [3.919, 3.924, 6.323], [5.889, 3.918, 7.743], [5.884, 5.893, 9.158], [3.918, 5.923, 10.589], [0.004, 0.023, 11.996], [1.979, 7.829, 13.375], [1.938, 1.93, 14.777], [0.005, 1.945, 16.178], [0.01, 3.899, 11.944], [1.953, 3.943, 13.399], [1.96, 5.917, 14.75], [0.03, 5.902, 16.156], [3.919, 0.001, 12.023], [5.867, 0.007, 13.353], [5.908, 1.924, 14.783], [3.919, 1.95, 16.185], [3.914, 3.922, 11.974], [5.893, 3.913, 13.375], [5.885, 5.919, 14.753], [3.893, 5.898, 16.162], [0.025, 7.846, 17.603], [1.973, 7.839, 18.924], [1.969, 1.928, 20.329], [7.823, 1.953, 21.743], [7.842, 0.004, 23.211], [1.978, 0.024, 24.563], [1.997, 1.957, 25.917], [0.035, 1.928, 27.303], [7.841, 3.924, 17.578], [1.998, 3.932, 18.946], [1.996, 5.921, 20.351], [0.013, 5.893, 21.767], [0.027, 3.918, 23.181], [1.974, 3.898, 24.568], [1.991, 5.888, 25.921], [7.823, 5.919, 27.31], [3.899, 0.004, 17.557], [5.874, 0.026, 18.946], [5.876, 1.956, 20.357], [3.945, 1.948, 21.747], [3.926, 7.822, 23.175], [5.868, 7.818, 24.57], [5.85, 1.928, 25.944], [3.892, 1.955, 27.326], [3.926, 3.92, 17.532], [5.845, 3.896, 18.969], [5.853, 5.889, 20.38], [3.912, 5.896, 21.769], [3.896, 3.944, 23.145], [5.873, 3.953, 24.575], [5.854, 5.918, 25.95], [3.942, 5.893, 27.33], [0.025, 7.846, 28.719], [1.973, 7.839, 30.04], [1.969, 1.928, 31.444], [7.823, 1.953, 32.858], [7.841, 3.924, 28.694], [1.998, 3.932, 30.062], [1.996, 5.921, 31.467], [0.013, 5.893, 32.882], [3.899, 0.004, 28.673], [5.874, 0.026, 30.062], [5.876, 1.956, 31.472], [3.945, 1.948, 32.863], [3.926, 3.92, 28.647], [5.845, 3.896, 30.085], [5.853, 5.889, 31.496], [3.912, 5.896, 32.885]]}, "superlattice_after_relaxing": {"cell_A": [[7.846, 0.0, 0.0], [0.0, 7.846, 0.0], [0.0, 0.0, 33.568]], "symbols": ["Ge", "Si", "Ge", "Si", "Ge", "Si", "Ge", "Si", "Ge", "Ge", "Si", "Ge", "Ge", "Ge", "Ge", "Ge", "Si", "Si", "Ge", "Ge", "Ge", "Ge", "Ge", "Ge", "Ge", "Ge", "Ge", "Ge", "Ge", "Ge", "Ge", "Ge", "Ge", "Si", "Ge", "Si", "Ge", "Ge", "Si", "Ge", "Si", "Si", "Ge", "Ge", "Ge", "Ge", "Ge", "Ge", "Si", "Si", "Ge", "Ge", "Ge", "Si", "Si", "Ge", "Ge", "Ge", "Ge", "Ge", "Ge", "Si", "Ge", "Ge", "Si", "Ge", "Si", "Ge", "Ge", "Si", "Ge", "Si", "Si", "Ge", "Ge", "Si", "Ge", "Ge", "Si", "Si", "Si", "Si", "Ge", "Ge", "Ge", "Ge", "Ge", "Ge", "Si", "Ge", "Si", "Ge", "Si", "Ge", "Ge", "Si"], "positions_A": [[-0.0, -0.001, 0.741], [1.983, 7.825, 2.105], [1.942, 1.931, 3.502], [0.006, 1.946, 4.904], [0.033, 0.026, 6.325], [1.952, 0.01, 7.746], [1.936, 1.926, 9.168], [0.01, 1.947, 10.58], [0.005, 3.924, 0.684], [1.962, 3.946, 2.121], [1.965, 5.914, 3.483], [0.033, 5.901, 4.89], [0.005, 3.898, 6.289], [1.954, 3.912, 7.75], [1.959, 5.918, 9.136], [0.005, 5.897, 10.573], [3.923, -0.02, 0.747], [5.863, -0.001, 2.093], [5.905, 1.926, 3.511], [3.919, 1.95, 4.919], [3.891, 0.003, 6.362], [5.895, 0.006, 7.739], [5.91, 1.954, 9.192], [3.913, 1.924, 10.598], [3.92, 3.944, 0.68], [5.886, 3.922, 2.108], [5.881, 5.919, 3.499], [3.89, 5.898, 4.905], [3.918, 3.922, 6.326], [5.891, 3.917, 7.743], [5.886, 5.892, 9.16], [3.917, 5.92, 10.591], [0.005, 0.023, 12.006], [1.985, 7.827, 13.381], [1.943, 1.922, 14.79], [0.003, 1.915, 16.186], [0.011, 3.898, 11.955], [1.952, 3.942, 13.418], [1.965, 5.921, 14.764], [0.024, 5.933, 16.159], [3.918, 0.0, 12.02], [5.861, 0.007, 13.354], [5.903, 1.916, 14.792], [3.921, 1.948, 16.213], [3.912, 3.921, 11.985], [5.894, 3.91, 13.386], [5.881, 5.923, 14.755], [3.899, 5.898, 16.184], [0.022, 7.865, 17.577], [1.961, 7.848, 18.922], [1.963, 1.928, 20.333], [7.818, 1.954, 21.745], [7.841, 0.005, 23.214], [1.979, 0.025, 24.562], [1.998, 1.959, 25.914], [0.037, 1.932, 27.305], [7.845, 3.903, 17.525], [1.984, 3.922, 18.937], [1.984, 5.919, 20.339], [0.016, 5.892, 21.773], [0.028, 3.917, 23.183], [1.976, 3.897, 24.564], [1.991, 5.886, 25.918], [7.823, 5.917, 27.311], [3.902, -0.003, 17.592], [5.886, 0.017, 18.949], [5.883, 1.96, 20.343], [3.95, 1.95, 21.737], [3.926, 7.821, 23.167], [5.866, 7.818, 24.57], [5.85, 1.93, 25.943], [3.89, 1.957, 27.321], [3.923, 3.926, 17.553], [5.861, 3.906, 18.954], [5.864, 5.886, 20.384], [3.908, 5.895, 21.755], [3.895, 3.946, 23.138], [5.871, 3.954, 24.573], [5.854, 5.917, 25.949], [3.943, 5.892, 27.325], [0.027, 7.846, 28.716], [1.978, 7.837, 30.033], [1.98, 1.922, 31.438], [7.831, 1.946, 32.839], [7.84, 3.925, 28.709], [2.01, 3.937, 30.069], [2.009, 5.929, 31.476], [0.001, 5.901, 32.853], [3.896, 0.005, 28.661], [5.869, 0.032, 30.046], [5.866, 1.944, 31.479], [3.938, 1.913, 32.889], [3.927, 3.921, 28.643], [5.833, 3.893, 30.096], [5.838, 5.905, 31.484], [3.923, 5.932, 32.913]]}, "run_times": ["r²SCAN+rVV10 relaxation of a strained layer in VASP, 2 runs (32 atoms): 1,500 to 2,440 s each on 16 vCPUs (AMD EPYC).", "r²SCAN and HSE06 levels of a strained layer in VASP, 2 runs (32 atoms): 2,170 to 3,387 s each on 16 vCPUs (AMD EPYC).", "r²SCAN levels of a strained layer, without and with spin–orbit coupling, in VASP, 2 runs (32 atoms): 728 to 1,000 s each on 16 vCPUs (AMD EPYC, Intel Xeon).", "r²SCAN relaxation of the superlattice in VASP (96 atoms): 1,081 s on 60 vCPUs (AMD EPYC)."]}